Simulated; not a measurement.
{"formula": "CsRbGeSeS2", "space_group": "C2/m", "property": "band gap", "method": {"name": "HSE06, without phonons or spin–orbit coupling, but for the values that name the coupling", "program": "dft", "known_error": "In our tests on 150 semiconductors to which it gave 1 to 4 eV, HSE06 missed the measured gap by 0.3 eV on average, and was up to about 1 eV too narrow in ionic ones."}, "notes": ["Coordinates of k are in the reciprocal axes of the conventional cell."], "structure": {"cell": {"a": 13.922, "b": 7.115, "c": 10.045, "beta": 127.04}, "sites": [["Cs", "4i", 0.196, 0, 0.8115], ["Rb", "4i", 0.4148, 0, 0.6483], ["Ge", "4i", 0.1185, 0, 0.1856], ["Se", "4i", 0.3051, 0, 0.2431], ["S", "4g", 0, 0.2363, 0], ["S", "4i", 0.1149, 0, 0.3969]], "relaxed_in": "r²SCAN+rVV10", "starting_structure": "a calculated one from the Open Quantum Materials Database"}, "values": {"band_gap_eV": 3.07, "gap_type": "indirect", "valence_top_at": "Γ", "conduction_bottom_at": "zone-boundary point k = (1, 0, −0.5)", "least_direct_gap_eV": 3.19, "least_direct_gap_at": "zone-boundary point k = (1, 0, −0.5)", "band_gap_with_spin_orbit_eV": 3.06}, "ground_state": {"method": "r²SCAN+rVV10", "program": "dft", "energy_above_hull_meV_per_atom": 6, "band_gap_eV": 2.37, "magnetic_order": "none"}, "notes_on_the_results": {"notes": ["The gap with spin–orbit coupling is HSE06's, less the 0.01 eV that the coupling takes from the gap in r²SCAN on this structure."]}, "run_times": {"this_property": ["HSE06 single point with band energies (12 atoms, 30 k-points, bands at 4 k-points): 24 s on 16 vCPUs (Intel Xeon).", "r²SCAN single point, 2 runs (12 atoms): 13 s (30 k-points) and 30 s (108 k-points) on 4 vCPUs (Intel Xeon).", "r²SCAN single point with band energies (12 atoms, 30 k-points, bands at 62 k-points): 10 s on 16 vCPUs (Intel Xeon).", "r²SCAN single point with band energies (12 atoms, 30 k-points, bands at 10 k-points): 30 s on 4 vCPUs (Intel Xeon).", "r²SCAN+SOC single point with band energies (12 atoms, 30 k-points, with a search for the band edges over many further k-points): 38 s on 16 vCPUs (Intel Xeon).", "Together these used 24 vCPU-minutes.", "Of these, the runs added for a study of the band edges with spin–orbit coupling (methods run: r²SCAN, r²SCAN+SOC) used 18 vCPU-minutes.", "A calculation may also rest on runs that weren't added for it."]}}